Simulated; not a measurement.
{"formula": "Rb2YbP2O7", "space_group": "C2/c", "property": "Bader charges", "method": {"name": "r²SCAN, with Bader's analysis of the density", "program": "our DFT code", "known_error": "In our tests on over 100 crystals, our DFT code's and VASP's mean charges of an element differed by 0.01 e in the median, and by about 0.3 e at most, in perchlorates, where our DFT code's match a calculation with all the electrons."}, "notes": ["A Bader charge is not an oxidation state: in a salt it's usually smaller, and in an alloy it also counts how the atoms share the space.", "Our own script averages the atoms' charges, and gives any maximum of the density on a bond between two like atoms of a non-metal or metalloid to those atoms.", "Electrons between the atoms, as in an electride, count as an atom's unless the density has a maximum there.", "The values leave out spin–orbit coupling.", "The remaining notes are on the crystal's structure and ground state.", "r²SCAN binds trivalent Yb too weakly, by about 0.6 eV for each Yb atom beyond its usual error, and divalent YbCl₂ by 0.4, in our tests against measurement."], "caution": "The crystal's structure or ground state is in some doubt; see the notes after the results.", "values": {"mean_charges_e": {"Rb": 0.87, "Yb": 1.71, "P": 3.85, "O": -1.59}, "mean_basin_volumes_Å3": {"Rb": 24.6, "Yb": 15.3, "P": 2.9, "O": 16.3}}, "structure": {"cell": {"a": 10.121, "b": 5.779, "c": 13.158, "beta": 106.59}, "sites": [["Rb", "8f", 0.1475, 0.2202, 0.6673], ["Yb", "4c", 0.25, 0.25, 0], ["P", "8f", 0.0318, 0.2727, 0.369], ["O", "4e", 0, 0.1612, 0.25], ["O", "8f", 0.106, 0.5016, 0.3686], ["O", "8f", 0.1101, 0.3016, 0.1142], ["O", "8f", 0.1188, 0.0853, 0.4366]], "relaxed_in": "r²SCAN", "starting_structure": "a guess, made by putting other elements into another crystal's structure, and relaxing or resizing it with learned potentials"}, "ground_state": {"method": "r²SCAN", "program": "our DFT code", "energy_above_hull_meV_per_atom": 32, "magnetic_order": "none"}, "notes_on_the_results": {"notes": ["The remaining notes are on the crystal's structure and ground state.", "r²SCAN puts ytterbium's filled 4f states too high, which often closes a gap. In that functional the crystal's electrons nearly fill whole bands, so the real one may well be a semiconductor.", "Spin–orbit coupling takes the ground state's density of states at the Fermi level from 0.13 to 0.00 per eV per atom."]}, "run_times": {"this_property": ["Our DFT code, r²SCAN single point with Bader charges (24 atoms, 288 k-points): 20 s on 16 vCPUs (AMD EPYC)."]}}